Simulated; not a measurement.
{"formula": "Sr2SnTe3", "space_group": "Immm", "property": "relaxed structure and formation energy", "method": {"name": "r²SCAN+rVV10", "program": "our DFT code", "known_error": "On compounds with a large volume per atom in our tests, it missed measured formation enthalpies by 0.06 eV per atom and volumes by 1.7% on average. Its competing phases and elements may have used any of our builds. Put on one zero, their energies agreed within 0.13 meV per atom in nine of ten, but about one magnetic run in fifty ended in another state."}, "notes": ["A learned potential took the relaxation's first steps, and DFT finished it. No distortion of lower symmetry was looked for, except any that an order of spins or orbitals brings, so the crystal may be unstable against one.", "The values with spin–orbit coupling rest on a further run, with no atom moved. All the others leave it out. In our tests on six compounds, our DFT code and VASP differed by 0.01 eV per atom on average in the coupling's effect on the formation energy.", "The hull is built from a list of measured and predicted phases of these elements, in the same method. Most of those were relaxed by a learned potential and then loosely by DFT, which in a few left the potential's cell as it was.", "A label such as Te1 counts that element's sites, in the structure's order.", "The formation energy is relative to fcc Sr (ferromagnetic in r²SCAN+rVV10, unlike the real metal; the moments lower that metal by about 8 meV per Sr atom), grey Sn and trigonal Te.", "Our list of phases has no other structure of this formula, so none was compared.", "The gap in r²SCAN+rVV10 is typically 20 to 30% too narrow, by our tests."], "values": {"formation_energy_eV_per_atom": -1.417, "energy_above_hull_meV_per_atom": 38, "cohesive_energy_eV_per_atom": 3.89, "band_gap_eV": 1.36, "gap_is_direct": false, "least_direct_gap_eV": 1.43, "density_g_per_cm3": 5.27, "volume_Å3_per_atom": 35.56, "magnetic_order": "none", "formation_energy_with_spin_orbit_eV_per_atom": -1.406, "band_gap_with_spin_orbit_eV": 1.3, "least_direct_gap_with_spin_orbit_eV": 1.38, "dimensions_of_bonding": 3, "is_polar": false, "nearest_neighbours_Å": {"Sn–Te": 3.23, "Sr–Te": 3.28}, "neighbours": {"Sr": "6 Te (2 at 3.28, 2 at 3.30 and 2 at 3.35 Å) [SrTe₆ octahedron]", "Sn": "6 Te (4 at 3.23 and 2 at 3.28 Å) [SnTe₆ octahedron]", "Te1": "2 Sn at 3.28 Å and 4 Sr at 3.30 Å", "Te2": "2 Sn at 3.23 Å and 4 Sr (2 at 3.28 and 2 at 3.35 Å)"}, "lowest_mixture_of_other_formulas": [{"formula": "SrTe", "space_group": "Fm-3m", "share_of_atoms": 0.667, "formation_energy_eV_per_atom": -2.04, "structure_is_from": "the Materials Project"}, {"formula": "SnTe", "space_group": "Fm-3m", "share_of_atoms": 0.333, "formation_energy_eV_per_atom": -0.283, "structure_is_from": "the Materials Project"}], "energy_above_that_mixture_meV_per_atom": 38}, "structure": {"cell": {"a": 4.647, "b": 6.563, "c": 13.991}, "sites": [["Sr", "4i", 0, 0, 0.333], ["Sn", "2a", 0, 0, 0], ["Te", "2d", 0.5, 0, 0.5], ["Te", "4j", 0.5, 0, 0.1608]], "relaxed_in": "r²SCAN+rVV10", "before_relaxation": {"source": "a calculated one from the Alexandria database", "space_group": "Immm", "cell": {"a": 4.69, "b": 6.609, "c": 14.12}, "sites": [["Sr", "4i", 0, 0, 0.333], ["Sn", "2a", 0, 0, 0], ["Te", "2d", 0.5, 0, 0.5], ["Te", "4j", 0.5, 0, 0.161]]}}, "notes_on_the_results": {"notes": ["Through its 6 Te, Sr shares edges with 7 Sr and 5 Sn, and corners with 4 Sr (Sr–Te–Sr 177 to 180°) and 2 Sn. Through its 6 Te, Sn shares edges with 10 Sr and 2 Sn, and corners with 4 Sr and 2 Sn (Sn–Te–Sn 180°).", "The relaxed crystal is itself among the listed phases, one from Alexandria.", "No moments survive from a start with parallel spins.", "The band gap is indirect, from a point near k = (0.13, 0.5, 0.45) to the zone-boundary point k = (0.5, 0.5, 0). The least direct gap lies at the zone-boundary point k = (0.5, 0.5, 0). Here k is in the reciprocal axes of the conventional cell."]}, "run_times": {"relaxation_and_ground_state": ["The learned potential PET-MAD, first guess at the structure, which DFT may not use (6 atoms): 14 s on 4 vCPUs (AMD EPYC).", "Our DFT code, r²SCAN+rVV10 single point, 2 runs (6 atoms): 7 s (24 k-points) and 14 s (48 k-points, spin-polarised) on 4 vCPUs (AMD EPYC).", "Our DFT code, r²SCAN+rVV10 relaxation (6 atoms, 48 k-points, 5 steps): 12 s on 4 vCPUs (AMD EPYC).", "Our DFT code, r²SCAN+rVV10 relaxation (6 atoms, 200 k-points, 5 steps): 10 s on 16 vCPUs (AMD EPYC).", "Our DFT code, r²SCAN+rVV10 single point with band energies, 4 runs (6 atoms, 48 k-points): from 10 s (bands at 30 k-points) to 15 s (bands at 80 k-points) on 4 vCPUs (AMD EPYC), summing to 48 s.", "Our DFT code, r²SCAN+rVV10+SOC single point with band energies (6 atoms, 24 k-points, bands at 9 k-points): 15 s on 4 vCPUs (AMD EPYC).", "Together these used 10 vCPU-minutes."]}}